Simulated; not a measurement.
{"formula": "Li5La5Si4N12", "space_group": "P-4b2", "property": "point defect", "of": {"defect": "O on N's site", "site": ["N", "8i", 0.0301, 0.3325, 0.8051]}, "method": {"name": "r²SCAN supercell at one k-point, searched from several starting structures in PBEsol, relaxed in VASP, given its energies by single points in our DFT code, corrected for its size, and set against HSE06's band edges", "program": "VASP 6.6.1 for the supercells' structures, with our DFT code for their energies, our DFT code for the band edges and the permittivity, and pydefect 0.10.1 for the correction", "known_error": "Twenty donors' levels were 0.15 eV from measured ones on average, but the seven deeper than 0.1 eV were 0.4 off and the worst 1.4; formation energies were 0.5 eV off for Schottky and Frenkel pairs, nearly all in halides, and a like calculation of neutral oxygen vacancies was 0.8 eV off. All those tests but the oxygen vacancies' had VASP's energies for the supercells, and not our DFT code's. The cells weren't relaxed again in our DFT code, which would usually change the energies only slightly."}, "notes": ["The remaining notes are on the crystal's structure and ground state.", "The gap in r²SCAN is typically 20 to 30% too narrow, by our tests."], "caution": "Some of these results are doubtful; see the notes after them.", "structure": {"cell": {"a": 11.043, "c": 5.586}, "sites": [["Li", "2c", 0, 0.5, 0], ["Li", "8i", 0.1153, 0.293, 0.1443], ["La", "2d", 0, 0.5, 0.5], ["La", "8i", 0.1178, 0.8773, 0.2672], ["Si", "8i", 0.1105, 0.7323, 0.7628], ["N", "4g", 0.2128, 0.7128, 0], ["N", "4h", 0.1722, 0.6722, 0.5], ["N", "8i", 0.0301, 0.3325, 0.8051], ["N", "8i", 0.1062, 0.8909, 0.734]], "relaxed_in": "r²SCAN", "starting_structure": "a calculated one from the Materials Project"}, "values": {"host_band_gap_eV": 3.54, "stable_charges": [1, 0], "further_charges_may_be_stable": true, "transition_levels": [{"charges": "+1/0", "above_valence_band_eV": 3.48, "below_conduction_band_eV": 0.06, "kind": "shallow donor"}], "formation_energy_with_fermi_level_at_valence_band_top_eV": {"+1": -2.07, "0": 1.41}, "formation_energy_with_fermi_level_in_mid_gap_eV": -0.3, "growth_for_these_energies": {"favours_the_defect": "most", "chemical_potentials_from_elements_at_0_K_eV": {"O": -5.34, "N": -2.19}, "in_equilibrium_with": ["solid Li₂SiN₂ from our own calculations", "solid La₂O₃ from the Materials Project", "solid Li₂La₂Si₃ from the Materials Project", "solid LiLa₅Si₄ON₁₀ from the Materials Project"]}}, "ground_state": {"method": "r²SCAN", "program": "our DFT code", "energy_above_hull_meV_per_atom": 0, "magnetic_order": "none"}, "notes_on_the_results": {"notes": ["Charges from +1 to −1 were calculated, in a supercell of 104 atoms whose images lie 11.2 Å apart. There, at one mean-value k-point, away from Γ, VASP relaxed twelve defect structures with PBEsol, and then, with r²SCAN, the best at each charge that the defect held. A relaxation stops, often at its first step in the second functional, once it is predicted to gain under 4 meV more in the first or 8 meV in the second, and that gain is counted. One that runs out of steps may have up to 50 meV left. The size correction (after Kumagai and Oba) uses a static permittivity of 17.3 to 18.5 by axis. Of three sites it is on the one that is lowest at a charge of +1, by 0.05 and 0.58 eV in PBEsol. Its other charges were started only there, and on another site its levels may differ. Of the four sites that N has, only three were calculated.", "Aligned by the mean electrostatic potential, HSE06's valence-band top lies 0.54 eV below r²SCAN's, and its conduction-band bottom 0.11 eV above r²SCAN's, whose gap is 2.89 eV with the supercell's settings. Unless it is said below, a deep level stays put while those edges move, so its depth changes by that edge's shift.", "The formation energies and levels are from single points in our DFT code with r²SCAN, at the same k-point, on the structures that VASP relaxed: the perfect cell's and the defect's at a charge of +1. The elements' energies are our DFT code's too, as the chemical potentials are. The structures, the spins, the orbitals that decide which states count and the band masses are VASP's. So are r²SCAN's own gap and band edges above.", "The level (+1/0) is shallow: no deeper state of its electron was found by a search that began in PBEsol, and a hydrogen-like model with a calculated band mass of 1.4 free-electron masses binds it by roughly 0.061 eV.", "At a charge of +1, it has 1 Si at 1.71 Å, 3 Li at 2.14 to 2.23 Å and 1 La at 2.63 Å, where N had 1 Si at 1.73 Å, 3 Li at 2.06 to 2.17 Å and 1 La at 2.54 Å.", "Much of the conduction-band bottom lies on La, whose 4f levels r²SCAN misplaces, so the defect's levels are less sure than usual. At a charge of −1 the extra electrons spread widely from each of the search's usual starting structures that settled in PBEsol, whose conduction band lies too low. So four distorted starting structures were relaxed again at a k-point where that band lies 0.26 eV higher. None gave a settled structure with those electrons localised in the gap. A DX centre isn't ruled out.", "N₂ and O₂ are taken as no richer than at 1000 K and 1 bar, and all else is at 0 K. With the Fermi level less than 2.07 eV above the valence-band top its energy is below zero, so it would form until it had pushed the Fermi level back.", "Only the nearest neighbours are listed, so longer bonds may be left out. HSE06 often makes so wide a gap too narrow, by a few tenths of an eV or, in the widest, by over 2 eV, so levels may lie further from one edge or both than is given, and one just inside the true gap may be missed. The edges' error also passes into the formation energies of charged states, and of those with a shallow or localised carrier."]}, "run_times": {"this_property": ["Our DFT code, r²SCAN single point (52 atoms, 12 k-points): 20 s on 4 vCPUs (Intel Xeon).", "Our DFT code, HSE06 single point with band energies (52 atoms, 12 k-points, bands at 2 k-points): 3.7 min on 32 vCPUs (Intel Xeon).", "Our DFT code, r²SCAN single point with band energies (52 atoms, 32 k-points, bands at 4 k-points): 20 s on 16 vCPUs (Intel Xeon).", "Our DFT code, r²SCAN DFPT Γ-point phonons, permittivity and Born charges with their ground state (52 atoms, 24 k-points, further k-points of its own for the field's response): 1.8 min on 16 vCPUs (AMD EPYC).", "pydefect, finite-size charge corrections, 12 runs: 2 to 3 s each on 4 vCPUs (AMD EPYC), summing to 31 s.", "Our DFT code, r²SCAN single point, 2 runs (104 atoms, 1 k-point): 67 s and 77 s (charged cell) on 4 vCPUs (Intel Xeon).", "Its runs, timed or not, include those on the perfect crystal, and any on an element, but not those behind its hull of competing phases."]}}